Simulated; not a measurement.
{"formula": "Hf4NiC2", "space_group": "Cmcm", "property": "orbital make-up of the electronic states", "method": {"name": "r²SCAN, with Löwdin's projections of the states", "program": "our DFT code", "known_error": "In our tests on 61 crystals, our DFT code and VASP agreed within 0.05 eV on a centre and 1 point on a share nine times in ten, but another choice of orbitals often changes a share by 10 to 60% of itself, and typically moves a centre by 0.1 eV, or by 0.3 for an early metal's d and 0.7 for a metal's p."}, "notes": ["Our DFT code projects the states on free atoms' orbitals, made orthogonal by Löwdin's method, and our own script averages over energy, so counts and shares are approximate.", "A shell's centre is the mean energy of the middle 80% of its filled states, over all its element's atoms, and its marks are the means around their 10% and 90% points. Its count includes its share of the bonds, so a formally empty shell has one too.", "Energies are from the Fermi level, and states are counted down to −12 eV, or −17 for Hf 5d and C 2p. A shell may have gaps between its marks, so its centre is a mean and needn't be a level. Weight in a distant band can pull a mark far out, and the centre too.", "Densities of states are of both spins, and are converged to about 5%, except beside narrow peaks and in dips. Those at the Fermi level are averaged over about 0.1 eV, so beside a steep edge they take in its tail.", "The rest of the states lies in shells that aren't named, such as most elements' outer s, or in no orbital, as between the atoms. Most metals' empty p shells aren't projected on, so their neighbours' counts and shares take in part of that weight.", "These states are calculated without spin–orbit coupling, which would split Hf 5d."], "values": {"filled_shells": {"Hf 5d": {"electrons_per_atom": 2.9, "centre_eV": -2.55, "lower_mark_eV": null, "upper_mark_eV": -0.5}, "Ni 3d": {"electrons_per_atom": 8.7, "centre_eV": -2.42, "lower_mark_eV": -3.1, "upper_mark_eV": -1.6}, "C 2p": {"electrons_per_atom": 3.4, "centre_eV": -3.15, "lower_mark_eV": -5.1, "upper_mark_eV": -1.6}}, "states_at_the_fermi_level_per_eV_per_atom": 0.4, "mean_states_per_eV_per_atom_in_ranges_from_the_fermi_level": {"−1.5 to 0 eV": 0.57, "−0.3 to 0 eV": 0.43, "0 to 0.3 eV": 0.44, "0 to 1.5 eV": 0.44}, "shares_at_the_fermi_level_percent": {"Hf 5d": 66, "Ni 3d": 15, "C 2p": 6, "the rest": 12}, "states_at_the_fermi_level_per_eV_per_atom_of_its_element": {"Hf 5d": 0.47, "Ni 3d": 0.43, "C 2p": 0.087}}, "structure": {"cell": {"a": 3.3, "b": 10.964, "c": 11.675}, "sites": [["Hf", "4a", 0, 0, 0], ["Hf", "4c", 0, 0.4383, 0.25], ["Hf", "8f", 0, 0.2681, 0.6112], ["Ni", "4c", 0, 0.1122, 0.25], ["C", "8f", 0, 0.3643, 0.0595]], "relaxed_in": "r²SCAN", "starting_structure": "a calculated one from the Alexandria database"}, "ground_state": {"method": "r²SCAN", "program": "our DFT code", "energy_above_hull_meV_per_atom": 33, "magnetic_order": "none"}, "notes_on_the_results": {"notes": ["Part of Hf 5d lies far down, among the s bands, which pull its lower mark down to −7.1 eV, so that isn't given as a value.", "Within 1.5 eV of the Fermi level the density of states, per eV and atom and averaged over about 0.1 eV, is highest (0.95) at −0.70 eV. It stays above half of that from −1.23 to −0.48 eV. Within 1.5 eV of the Fermi level it is lowest (0.27) at −1.40 eV."]}, "run_times": {"this_property": ["Our DFT code, r²SCAN single point with density of states (14 atoms, 363 k-points, 2,646-point k-mesh for the density of states): 1.9 min on 16 vCPUs (Intel Xeon)."]}}